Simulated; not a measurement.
{"formula": "C15H12BrClN2O3", "space_group": "Cc", "property": "effective masses", "method": {"name": "r²SCAN+rVV10 without spin–orbit coupling or phonons, as the bare bands' conductivity masses, averaged over each edge's carriers at 300 K", "program": "The DFT code and BoltzTraP2 26.3.1"}, "notes": ["A carrier's mass is the harmonic mean over directions.", "The distance to the next band is the least at one k-point, among the states within 0.1 eV of the edge.", "A density-of-states mass gives the effective density of states at 300 K, and can lie under the conductivity mass where a band isn't parabolic.", "Values are capped at 50 mₑ. A heavier mass is only rough, and the interpolation's noise can make it far too light.", "Coordinates of k are in the reciprocal axes of the conventional cell.", "The remaining notes are on the crystal's structure and ground state.", "In a crystal of molecules, the gap in r²SCAN+rVV10 was typically 35 to 45% narrower than by G₀W₀ in our tests."], "caution": "Some of these results are doubtful; see the notes after them.", "values": {"electron_mass_mₑ": 2.0, "electron_masses_by_direction_mₑ": {"along b": 0.96, "at 2° from the normal to the bc plane": 2.2, "at 2° from c": "over 50"}, "electron_density_of_states_mass_mₑ": 3.7, "effective_density_of_conduction_states_at_300_K_per_cm3": 1.8e+20, "conduction_bottom_at": "zone-boundary point k = (0, 1, 0)", "distance_to_the_next_conduction_band_eV": 0.0, "hole_mass_mₑ": 25, "hole_masses_by_direction_mₑ": {"along b": 18, "at 2° from [101]": 21, "along [10−1]": "over 50"}, "hole_density_of_states_mass_mₑ": 17, "effective_density_of_valence_states_at_300_K_per_cm3": 1.8e+21, "valence_top_at": "Γ", "distance_to_the_next_valence_band_eV": 0.0}, "structure": {"cell": {"a": 10.372, "b": 12.774, "c": 10.767, "beta": 94.54}, "sites": [["C", "4a", 0, 0.0215, 0], ["C", "4a", 0.0078, 0.1053, 0.0822], ["C", "4a", 0.0255, 0.2762, 0.2443], ["C", "4a", 0.1532, 0.358, 0.8009], ["C", "4a", 0.1624, 0.2692, 0.7284], ["C", "4a", 0.1955, 0.353, 0.9268], ["C", "4a", 0.2139, 0.1752, 0.7769], ["C", "4a", 0.2476, 0.2622, 0.9789], ["C", "4a", 0.257, 0.1725, 0.9052], ["C", "4a", 0.3059, 0.0767, 0.9627], ["C", "4a", 0.359, 0.1813, 0.3655], ["C", "4a", 0.4006, 0.3681, 0.3403], ["C", "4a", 0.4059, 0.2819, 0.4208], ["C", "4a", 0.4454, 0.4656, 0.3789], ["C", "4a", 0.4593, 0.297, 0.5444], ["H", "4a", 0.02, 0.3534, 0.2867], ["H", "4a", 0.0382, 0.0536, 0.5319], ["H", "4a", 0.0551, 0.0948, 0.1745], ["H", "4a", 0.1264, 0.2529, 0.2406], ["H", "4a", 0.1108, 0.429, 0.761], ["H", "4a", 0.2562, 0.0325, 0.7588], ["H", "4a", 0.2793, 0.2575, 0.0771], ["H", "4a", 0.3327, 0.0765, 0.0629], ["H", "4a", 0.3605, 0.3559, 0.2455], ["H", "4a", 0.3765, 0.1046, 0.5365], ["H", "4a", 0.437, 0.469, 0.8149], ["H", "4a", 0.4742, 0.2806, 0.7984], ["O", "4a", 0.2202, 0.0915, 0.7033], ["O", "4a", 0.3257, 0.1724, 0.2535], ["O", "4a", 0.4633, 0.2132, 0.6219], ["N", "4a", 0.3128, 0.0053, 0.3934], ["N", "4a", 0.3537, 0.0968, 0.4432], ["Br", "4a", 0.0955, 0.2719, 0.56], ["Cl", "4a", 0.1757, 0.4624, 0.0191]], "relaxed_in": "r²SCAN+rVV10", "starting_structure": "a measured one from the Crystallography Open Database"}, "ground_state": {"method": "r²SCAN+rVV10", "program": "dft", "energy_above_hull_meV_per_atom": 323, "magnetic_order": "none"}, "notes_on_the_results": {"notes": ["Electrons, whose edge lies at the zone-boundary point k = (0, 1, 0): 0.96 mₑ along b, 2.23 at 2° from the normal to the bc plane and 62 at 2° from c, with a harmonic mean of 1.99. Their density-of-states mass, with all bands and valleys, is 3.65 mₑ. At the edge's own wavevector, the next band lies 0.04 eV higher. Among the states within 0.1 eV of the edge, that vertical distance falls to zero.", "The valence band comes within 0.02 eV of its top at the zone-boundary point k = (0, 1, 0) too.", "Holes, whose edge lies at Γ: 17.5 mₑ along b, 20.6 at 2° from [101] and 68 along [10−1], with a harmonic mean of 24.9. Their band comes within 0.02 eV of that edge at the zone-boundary point k = (0, 1, 0), where the gap counts as direct. Their density-of-states mass, with all bands and valleys, is 17.3 mₑ. At the edge's own wavevector, the next band lies 0.09 eV lower. Among the states within 0.1 eV of the edge, that vertical distance falls to zero.", "The remaining notes are on the crystal's structure and ground state.", "Its volume ends 7% smaller than in the measured structure from which it began. The calculation leaves out thermal and zero-point expansion."], "on_the_method": {"known_error": "We have no test on crystals of molecules or on bands as narrow as its holes', whose masses depend strongly on the functional, and whose real carriers often hop as small polarons."}}, "run_times": {"this_property": ["r²SCAN+rVV10 single point with band energies, 7 runs (68 atoms, 18 k-points): from 22 s (bands at 1 k-point) to 3.8 min (bands at 320 k-points) on 16 vCPUs (Intel Xeon), summing to 15 min.", "BoltzTraP2, band interpolation and Boltzmann transport (68 atoms, 7 bands, 502 irreducible k-points): 11 s on 4 vCPUs (AMD EPYC).", "Together these used 4.0 vCPU-hours."]}}